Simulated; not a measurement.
{"formula": "SnGeTe2", "space_group": "Pm", "property": "core-level binding energy in X-ray photoemission", "of": {"line": "Ge 3d5/2"}, "method": {"name": "HSE06 without the valence electrons' spin–orbit coupling, with a core electron taken out of one atom in a supercell of 32 atoms, and the valence electrons relaxed (ΔSCF)", "program": "dft", "known_error": "In our tests without moments, this calculation in HSE06 put 15 measured lines of elements past Ti too low by 0.4 to 2.8 eV, so only differences between one element's crystals should be set against measurements."}, "notes": ["The hole leaves the supercell charged. The DFT code adds 0.06 eV for its periodic images, with the electrons' permittivity of 32.7 to 38.9 that it gives in r²SCAN.", "Counted from the valence band's top, an energy tells as much of that top as of the atom's charge, and a spectrum that is counted from the Fermi level would lie higher.", "If the valence band's top is mainly of the p states of Te, spin–orbit coupling would raise it, and the energy with it, by tenths of an eV.", "The energies are the calculation's own, with no measured line to set their scale. In the supercell, the DFT code's search for a lower state of the electrons was off. Satellites, vibrations and surfaces are left out.", "The remaining notes are on the crystal's structure and ground state.", "With spin–orbit coupling a gap in r²SCAN+rVV10 is usually too narrow, so it needn't be nearer the real one than the gap without."], "caution": "The crystal's structure or ground state is in some doubt; see the notes after the results.", "structure": {"cell": {"a": 4.478, "b": 4.32, "c": 6.234, "beta": 92.43}, "sites": [["Sn", "1a", 0, 0, 0], ["Ge", "1b", 0.4589, 0.5, 0.5198], ["Te", "1a", 0.0429, 0, 0.4858], ["Te", "1b", 0.5253, 0.5, 0.9706]], "relaxed_in": "r²SCAN+rVV10", "starting_structure": "an ordered model of a disordered alloy, made by putting other elements into a structure from the Materials Project or the Crystallography Open Database and relaxing it with the learned potential PET-OMat"}, "values": {"binding_energy_from_the_valence_band_top_eV": 29.68, "counted_from": "the valence band's top"}, "ground_state": {"method": "r²SCAN+rVV10", "program": "dft", "energy_above_hull_meV_per_atom": 34, "magnetic_order": "none"}, "notes_on_the_results": {"notes": ["The same calculation in plain r²SCAN gives 30.47 eV. Part of that difference is the core's own, and alike in all of the element's crystals.", "The energies include +0.43 eV, by which a finer search of the k-points moves their zero in the ground state's own functional.", "The remaining notes are on the crystal's structure and ground state.", "In r²SCAN+rVV10, a gap as narrow as this crystal's is often half the real one, or less."]}, "run_times": {"this_property": ["HSE06 single point (4 atoms, 64 k-points): 9 s on 16 vCPUs (AMD EPYC).", "r²SCAN DFPT permittivity and Born charges with their ground state (4 atoms, 280 k-points, 1,404-point k-mesh for the density and further k-points of its own for the field's response): 3.2 min on 16 vCPUs (AMD EPYC).", "pydefect, image-charge correction: 2 s on 4 vCPUs (Intel Xeon).", "HSE06 ΔSCF core-level binding energy from a ground state and a spin-polarised core-hole run (32 atoms, 8 k-points): 17 min on 32 vCPUs (AMD EPYC).", "r²SCAN+rVV10 single point (4 atoms, 64 k-points): 14 s on 4 vCPUs (Intel Xeon).", "r²SCAN single point (4 atoms, 64 k-points): 5 s on 4 vCPUs (AMD EPYC).", "r²SCAN ΔSCF core-level binding energy from a ground state and a spin-polarised core-hole run (32 atoms, 8 k-points): 63 s on 16 vCPUs (AMD EPYC).", "Together these used 10 vCPU-hours."]}}